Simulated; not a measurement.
{"formula": "Ta4AlC3", "space_group": "P6_3/mmc", "property": "orbital make-up of the electronic states", "method": {"name": "r²SCAN, with Löwdin's projections of the states", "program": "our DFT code", "known_error": "In our tests on 61 crystals, our DFT code and VASP agreed within 0.05 eV on a centre and 1 point on a share nine times in ten, but another choice of orbitals often changes a share by 10 to 60% of itself, and typically moves a centre by 0.1 eV, or by 0.3 for an early metal's d and 0.7 for a metal's p."}, "notes": ["Our DFT code projects the states on free atoms' orbitals, made orthogonal by Löwdin's method, and our own script averages over energy, so counts and shares are approximate.", "A shell's centre is the mean energy of the middle 80% of its filled states, over all its element's atoms, and its marks are the means around their 10% and 90% points. Its count includes its share of the bonds, so a formally empty shell has one too.", "Energies are from the Fermi level, and states are counted down to −17 eV. A shell may have gaps between its marks, so its centre is a mean and needn't be a level. Weight in a distant band can pull a mark far out, and the centre too.", "Densities of states are of both spins, and are converged to about 5%, except beside narrow peaks and in dips. Those at the Fermi level are averaged over about 0.1 eV, so beside a steep edge they take in its tail.", "The rest of the states lies in shells that aren't named, such as most elements' outer s, or in no orbital, as between the atoms. Most metals' empty p shells aren't projected on, so their neighbours' counts and shares take in part of that weight.", "These states are calculated without spin–orbit coupling, which would split Ta 5d."], "caution": "The crystal's structure or ground state is in some doubt; see the notes after the results.", "structure": {"cell": {"a": 3.125, "c": 24.168}, "sites": [["Ta", "4e", 0, 0, 0.1574], ["Ta", "4f", "1/3", "2/3", 0.0553], ["Al", "2c", "1/3", "2/3", 0.25], ["C", "2a", 0, 0, 0], ["C", "4f", "1/3", "2/3", 0.6079]], "relaxed_in": "r²SCAN", "starting_structure": "a measured one from the Crystallography Open Database"}, "values": {"filled_shells": {"Ta 5d": {"electrons_per_atom": 3.8, "centre_eV": -4.48, "lower_mark_eV": null, "upper_mark_eV": -1.2}, "Al 3p": {"electrons_per_atom": 2.2, "centre_eV": -3.75, "lower_mark_eV": -7.6, "upper_mark_eV": -2.0}, "C 2p": {"electrons_per_atom": 3.3, "centre_eV": -5.4, "lower_mark_eV": -7.5, "upper_mark_eV": -2.9}}, "states_at_the_fermi_level_per_eV_per_atom": 0.35, "mean_states_per_eV_per_atom_in_ranges_from_the_fermi_level": {"−1.5 to 0 eV": 0.19, "−0.3 to 0 eV": 0.26, "0 to 0.3 eV": 0.38, "0 to 1.5 eV": 0.47}, "shares_at_the_fermi_level_percent": {"Ta 5d": 74, "C 2p": 14, "Al 3p": 7, "the rest": 6}, "states_at_the_fermi_level_per_eV_per_atom_of_its_element": {"Ta 5d": 0.52, "Al 3p": 0.19, "C 2p": 0.13}}, "ground_state": {"method": "r²SCAN", "program": "our DFT code", "energy_above_hull_meV_per_atom": 4, "magnetic_order": "none"}, "notes_on_the_results": {"notes": ["Part of Ta 5d lies far down, among the s bands, which pull its lower mark down to −10.1 eV, so that isn't given as a value.", "Within 1.5 eV of the Fermi level the density of states, per eV and atom and averaged over about 0.1 eV, is highest (0.65) at +0.85 eV. Within 1.5 eV of the Fermi level it is lowest (0.034) at −0.70 eV.", "The remaining notes are on the crystal's structure and ground state.", "Learned potentials relaxed some other structures of this formula and put them higher, and DFT didn't calculate them, so one may still be lower."]}, "run_times": {"this_property": ["Our DFT code, r²SCAN single point with density of states (16 atoms, 507 k-points, 1,728-point k-mesh for the density of states): 15 s on 16 vCPUs (AMD EPYC)."]}}